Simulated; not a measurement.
{"formula": "UGeO4", "space_group": "I4_1/amd", "property": "refractive index and optical absorption", "method": {"name": "r²SCAN+U by independent particles, moved to HSE06's gap, without excitons, local fields, phonons or spin–orbit coupling", "program": "dft", "known_error": "We have no test on magnets, and in our tests on 54 other crystals with direct gaps over 1.2 eV, it missed the refractive index measured below the gap by 3% on average."}, "notes": ["In a magnet one shift for all transitions is crude, and those within an ion's own shell, which colour many such crystals, are missing. With uranium, spin–orbit coupling could lower the edge by anything from almost nothing to about 1.2 eV, and no value from this spectrum is corrected for that. If p, d or f levels of uranium form a band edge, spin–orbit coupling mixes them, which can brighten a weak or forbidden transition, though not one that parity forbids, and can shrink the spread between polarisations. r²SCAN+U misplaces the f levels of uranium, so the transitions from or to them are unreliable.", "Spin–orbit coupling, which is left out, splits a partly filled f shell, and may change the gap and this spectrum markedly.", "The onsets share the error of HSE06's gap. We have no test on such magnets, and in our tests on four magnetic dioxides of actinides HSE06 missed the measured gap by 0.3 eV on average.", "Coordinates of k are in the reciprocal axes of the conventional cell.", "The remaining notes are on the crystal's structure and ground state.", "The ground state's moments on uranium are the spins alone, without the orbital moments that spin–orbit coupling brings. The real moments on uranium, and their order, may be quite different, or they may vanish.", "In our tests on UO₂, CeO₂ and CeF₃, the gap in r²SCAN+U was about 1 to 3 eV too narrow (against the measured gaps in Chen and Kaltsoyannis, J. Phys. Chem. C 126, 11426, 2022; Lukens et al., Chemical Science, 2023; and Itoh et al., Journal of Luminescence, 2009).", "With spin–orbit coupling a gap in r²SCAN+U is usually too narrow, so it needn't be nearer the real one than the gap without.", "r²SCAN+U can choose the wrong magnetic order, or give one to a crystal that really has none."], "structure": {"origin_choice": 2, "cell": {"a": 7.098, "c": 6.523}, "sites": [["U", "4a", 0, 0.75, 0.125], ["Ge", "4b", 0, 0.25, 0.375], ["O", "16h", 0, 0.0645, 0.197]], "relaxed_in": "r²SCAN+U (U = 1 eV on uranium)", "starting_structure": "a calculated one from the Open Quantum Materials Database"}, "values": {"refractive_index_at_long_wavelengths": 1.93, "electronic_permittivity": 3.72, "refractive_index_at_589_nm": 1.96, "refractive_index_at_589_nm_by_polarisation": {"across c": 1.95, "along c": 1.99}, "birefringence_at_long_wavelengths": 0.043, "birefringence_at_589_nm": 0.043, "abbe_number": 35, "onset_of_direct_absorption_at_1_per_μm_eV": 3.32, "onset_above_band_gap_eV": 0.25, "onset_of_direct_absorption_at_10_per_μm_eV": 5.58, "direct_absorption_at_589_nm_per_μm": 0, "efficiency_of_an_ideal_solar_cell_0.5_μm_thick_by_direct_absorption_percent": 2.0}, "ground_state": {"method": "r²SCAN+U", "program": "dft", "energy_above_hull_meV_per_atom": 4, "magnetic_order": "antiferromagnetic"}, "notes_on_the_results": {"notes": ["Every transition is moved up by 1.48 eV, which makes the least direct gap 3.07 eV, as in HSE06. That is also its band gap.", "The transition across r²SCAN+U's least direct gap, at the zone-boundary point k = (0.5, 0.5, 0), is forbidden or nearly so: its Kane energy 2|p|²/m is under 0.01 eV. No transition at that point up to 3.0 eV higher has a mean Kane energy of 1 eV.", "Some polarisation reaches 1 per μm at 3.18 eV, and each has done so by 3.32 eV. But they don't all reach it at once until 4.21 eV. By axis, it is first reached at 3.31 eV across c and 3.18 eV along c.", "Up to 10 eV, the mean ε₂, smoothed by 0.1 eV, has peaks of 0.21 at 3.6 eV, 0.40 at 4.4 eV, 3.4 at 7.3 eV and 4.0 at 9.1 eV.", "Sunlight (AM1.5G) offers 1.5 mA/cm² above the band gap of 3.07 eV, of which a film 500 nm thick on a mirror, with no reflection at its front, absorbs 0.8. With only the radiative loss of a perfect absorber with that gap, a film's efficiency would be 2.0%."]}, "run_times": {"this_property": ["HSE06 single point with band energies, 2 runs (12 atoms, 45 k-points, bands at 4 k-points, spin-polarised): 2.1 to 2.7 min each on 16 vCPUs.", "PBEsol+U single point, 2 runs (12 atoms, 3×3×3 k-mesh, spin-polarised): 11 to 15 s each on 4 vCPUs (Intel Xeon).", "PBEsol+U search for the lowest filling of the orbitals (12 atoms, 3×3×3 k-mesh, spin-polarised, light settings): 59 s on 4 vCPUs (Intel Xeon).", "r²SCAN+U single point with independent-particle optics, 2 runs (12 atoms, 256 k-points, spin-polarised): 1.8 min (1 k-point for the optics, 42 empty bands) and 12 min (60 empty bands, k·p interpolation between the k-points) on 4 vCPUs (Intel Xeon).", "Together these used 2.3 vCPU-hours."]}}